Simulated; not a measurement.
{"formula": "Cs3NaPt2(CN)8·3H2O", "space_group": "C2/c", "property": "surface energy and band edges", "of": {"face": "(0 1 0)", "termination": "Cs (out of CsH2), with Pt2C8N6 at 1.34 Å, 2 N at 1.55 Å, 2 H (out of CsH2) at 2.35 Å and 4 H at 2.57 Å beneath it as cut"}, "method": {"name": "r²SCAN+rVV10 on a slab, with HSE06 for the band edges that are marked so", "program": "dft", "known_error": "In our tests on ten faces, ionisation energies were on average 0.4 eV off in HSE06 and 0.8 in r²SCAN, and up to 1.1 and 1.7 too low (MgO), and seven faces' affinities 0.3 and 0.4 eV off on average, and up to 0.9 and 1.2; the surface energy is untested."}, "notes": ["The cut isn't flat, but goes round some atoms.", "The slab is bare and stoichiometric. A learned potential (PET-OMat) chose its cut and starting positions, from which r²SCAN+rVV10 relaxed it, with its middle held. A reconstruction may have been missed.", "The remaining notes are on the crystal's structure and ground state.", "In our tests on compounds of Rh, Ir, Pd, Pt or Au with oxygen or a halogen, the gap in r²SCAN+rVV10 was typically 30 to 50% narrower than HSE06's, which may itself be too wide.", "With spin–orbit coupling a gap in r²SCAN+rVV10 is usually too narrow, so it needn't be nearer the real one than the gap without."], "caution": "The crystal's structure or ground state is in some doubt; see the notes after the results.", "structure": {"cell": {"a": 17.391, "b": 6.99, "c": 18.188, "beta": 118.66}, "sites": [["Cs", "4e", 0, 0.6728, 0.25], ["Cs", "8f", 0.1118, 0.2657, 0.4826], ["Na", "4c", 0.25, 0.25, 0], ["Pt", "8f", 0.2348, 0.0181, 0.7427], ["C", "8f", 0.1096, 0.0297, 0.6574], ["C", "8f", 0.1414, 0.4786, 0.1696], ["C", "8f", 0.1973, 0.0171, 0.8295], ["C", "8f", 0.2264, 0.4858, 0.3431], ["O", "4e", 0, 0.2459, 0.25], ["O", "8f", 0.1157, 0.261, 0.9983], ["N", "8f", 0.0354, 0.0484, 0.6107], ["N", "8f", 0.069, 0.4729, 0.1164], ["N", "8f", 0.1734, 0.017, 0.8794], ["N", "8f", 0.2019, 0.4913, 0.3924], ["H", "8f", 0.0504, 0.1628, 0.2697], ["H", "8f", 0.0634, 0.191, 0.959], ["H", "8f", 0.103, 0.3016, 0.0423]], "relaxed_in": "r²SCAN+rVV10", "starting_structure": "a measured one from the Crystallography Open Database", "slab": {"atoms": 310, "thickness_A": 17.5, "surface_cell": {"a": 17.39, "b": 18.19, "gamma": 118.7}}}, "values": {"surface_energy_J_per_m2": 0.24, "ionisation_energy_eV": 5.93, "electron_affinity_eV": 3.6, "ionisation_energy_hse06_eV": 6.45, "electron_affinity_hse06_eV": 3.27, "gap_at_face_eV": 2.33, "tensile_surface_stress_averaged_over_directions_N_per_m": 0.0, "outer_atoms_move_out_from_slab_middle_A": {"Cs": -0.11}}, "ground_state": {"method": "r²SCAN+rVV10", "program": "dft", "energy_above_hull_meV_per_atom": 98, "magnetic_order": "none"}, "notes_on_the_results": {"notes": ["The cut breaks 8.6 Cs–N (3.18 to 3.79 Å), 1.4 Cs–O (3.32 Å) and 1.4 Na–N (2.50 Å) bonds per nm², besides 1.4 Cs–C (3.65 Å) and 1.4 Cs–O (3.69 Å) contacts, for the two new faces together.", "The values leave out spin–orbit coupling, which takes the crystal's gap from 2.33 to 2.17 eV, and can move both band edges.", "Another cut of this face gives 0.26 J/m².", "The remaining notes are on the crystal's structure and ground state.", "Its volume ends 5% smaller than in the measured structure from which it began.", "The ground state's band edges weren't searched for again with spin–orbit coupling, so its gap with that may be too wide."]}, "run_times": {"this_property": ["The learned potential PET-OMat, first guess at the structure, which DFT may not use (62 atoms): 21 s on 4 vCPUs (AMD EPYC).", "The learned potential PET-OMat, screening and relaxations of candidate slabs, 6 runs: from 10 s (at most 128 atoms) to 29 min (at most 128 atoms, 10 faces) on 16 vCPUs, summing to 69 min.", "r²SCAN+rVV10 single point, 22 runs: from 13 s (62 atoms, 24 k-points) to 4.2 min (310 atoms, 4 k-points, cell with vacuum) on 16 vCPUs, summing to 39 min.", "r²SCAN+rVV10 relaxation in a fixed cell, 10 runs (cell with vacuum): from 49 s (124 atoms, 3 k-points, 9 steps) to 2.5 min (186 atoms, 2 k-points, 7 steps) on 16 vCPUs, summing to 15 min.", "r²SCAN+rVV10 single point with band energies, 5 runs: from 8 s (62 atoms, 15 k-points, bands at 1 k-point) to 12 min (310 atoms, 4 k-points, bands at 10 k-points, cell with vacuum) on 16 vCPUs, summing to 27 min.", "HSE06 single point with band energies (62 atoms, 9 k-points, bands at 1 k-point): 28 s on 32 vCPUs (Intel Xeon).", "HSE06 single point, 4 runs (cell with vacuum): from 2.1 min (124 atoms, 2 k-points) to 2.4 min (186 atoms, 1 k-point) on 16 vCPUs (AMD EPYC), summing to 9.1 min.", "Together these used 43 vCPU-hours.", "These runs were for 8 cuts of its faces together."]}}